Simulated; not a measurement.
{"formula": "GeV4Se8", "space_group": "I-4m2", "property": "surface energy and work function", "of": {"face": "(0 0 1)", "termination": "4 Se, with 2 V at 0.33 Å beneath it as cut"}, "method": {"name": "r²SCAN on a slab", "program": "dft", "known_error": "In our r²SCAN tests on four faces of Fe and Ni, work functions were 0.25 to 1.0 eV too low, and Fe's mean surface energy matched measurement; other magnets' are untested."}, "notes": ["The slab was started in the crystal's magnetic order, and no other was tried at the face.", "The surface stress is rough: in our test on one face of a metal, it went from 0.8 to 1.9 N/m with the mesh and the thickness.", "The moments are sizes, for each element's outermost atoms, however deep those lie. Each is within a sphere whose radius is about 0.4 of its atom's shortest bond, so a change in that bond at the face changes the value by that alone.", "The cut breaks 7.3 V–Se (2.71 Å) bonds per nm², for the two new faces together.", "The slab is bare and stoichiometric. A learned potential (PET-OMat) chose its cut and starting positions, from which r²SCAN relaxed it. A reconstruction may have been missed, and no other thickness was tried.", "The remaining notes are on the crystal's structure and ground state.", "Without a U, r²SCAN can turn an insulating sulfide or selenide with moments into a metal, as r²SCAN did GaV₄S₈ in our tests, though most such metals had no gap in HSE06 either.", "r²SCAN can give a metal moments that are too large, or that the real one lacks, and can choose the wrong order."], "caution": "Some of these results are doubtful; see the notes after them.", "values": {"surface_energy_J_per_m2": 0.24, "work_function_eV": 5.2, "tensile_surface_stress_averaged_over_directions_N_per_m": 0.9, "outer_atoms_move_out_from_slab_middle_A": {"Se": 0.05}, "moment_within_spheres_of_topmost_atoms_μB": {"V": 1.66}, "their_moment_within_spheres_in_the_crystal_μB": {"V": 1.78}}, "structure": {"cell": {"a": 7.421, "c": 10.172}, "sites": [["Ge", "2a", 0, 0, 0], ["V", "8i", 0.2261, 0, 0.3982], ["Se", "8i", 0.244, 0, 0.6343], ["Se", "8i", 0.2742, 0, 0.1343]], "relaxed_in": "r²SCAN", "starting_structure": "a calculated one from the Materials Project", "slab": {"atoms": 39, "thickness_A": 15.3, "surface_cell": {"a": 7.42, "b": 7.42, "gamma": 90.0}}}, "ground_state": {"method": "r²SCAN", "program": "dft", "energy_above_hull_meV_per_atom": 0, "magnetic_order": "ferromagnetic"}, "notes_on_the_results": {"notes": ["The atoms of so soft a crystal can stay where the learned potential left them, with forces under the limit, so the outer atoms' moves are unsure.", "The remaining notes are on the crystal's structure and ground state.", "The crystal's relaxation began in space group F-43m with 13 atoms in the primitive cell, and didn't keep that symmetry."]}, "run_times": {"this_property": ["The learned potential PET-OMat, first guess at the structure, which DFT may not use (13 atoms): 21 s on 4 vCPUs (Intel Xeon).", "The learned potential PET-OMat, screening and relaxations of candidate slabs, 3 runs (at most 96 atoms): from 36 s (1 face) to 6.4 min (13 faces) on 16 vCPUs (AMD EPYC), summing to 8.9 min.", "r²SCAN relaxation in a fixed cell, 4 runs (spin-polarised, cell with vacuum): from 81 s (39 atoms, 25 k-points, 7 steps) to 13 min (52 atoms, 15 k-points, 10 steps) on 16 vCPUs (AMD EPYC), summing to 22 min.", "r²SCAN single point, 8 runs (spin-polarised): from 82 s (13 atoms, 704 k-points) to 9.2 min (52 atoms, 40 k-points, cell with vacuum) on 16 vCPUs (AMD EPYC), summing to 31 min.", "r²SCAN single point with band energies (26 atoms, 64 k-points, bands at 13 k-points, spin-polarised, cell with vacuum): 3.3 min on 16 vCPUs (AMD EPYC).", "Together these used 18 vCPU-hours.", "These runs were for 4 cuts of its faces together."]}}